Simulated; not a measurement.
{"formula": "MgMnRuGa", "space_group": "F-43m", "property": "Bader charges", "method": {"name": "r²SCAN, with Bader's analysis of the density", "program": "our DFT code", "known_error": "In our tests on over 100 crystals, our DFT code's and VASP's mean charges of an element differed by 0.01 e in the median, and by about 0.3 e at most, in perchlorates, where our DFT code's match a calculation with all the electrons."}, "notes": ["A Bader charge is not an oxidation state: in a salt it's usually smaller, and in an alloy it also counts how the atoms share the space.", "Our own script averages the atoms' charges, and gives any maximum of the density on a bond between two like atoms of a non-metal or metalloid to those atoms.", "Electrons between the atoms, as in an electride, count as an atom's unless the density has a maximum there.", "The remaining notes are on the crystal's structure and ground state.", "r²SCAN can give a metal moments that are too large, or that the real one lacks, and can choose the wrong order."], "caution": "The crystal's structure or ground state is in some doubt; see the notes after the results.", "structure": {"cell": {"a": 6.138}, "sites": [["Mg", "4a", 0, 0, 0], ["Mn", "4c", 0.25, 0.25, 0.25], ["Ru", "4d", 0.75, 0.75, 0.75], ["Ga", "4b", 0.5, 0.5, 0.5]], "relaxed_in": "r²SCAN", "starting_structure": "a calculated one from the Open Quantum Materials Database"}, "values": {"mean_charges_e": {"Mg": 1.57, "Mn": 0.18, "Ru": -1.57, "Ga": -0.18}, "mean_basin_volumes_Å3": {"Mg": 5.1, "Mn": 14.4, "Ru": 23.0, "Ga": 15.2}}, "ground_state": {"method": "r²SCAN", "program": "our DFT code", "energy_above_hull_meV_per_atom": 40, "magnetic_order": "antiferromagnetic"}, "notes_on_the_results": {"notes": ["The remaining notes are on the crystal's structure and ground state.", "In its magnetic order, a distortion strains the crystal by up to 0.6%, which is averaged out in the structure that is given."]}, "run_times": {"this_property": ["Our DFT code, r²SCAN single point with Bader charges (8 atoms, 864 k-points, spin-polarised): 18 s on 16 vCPUs (AMD EPYC)."]}}